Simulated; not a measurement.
{"formula": "Ba2Pd3P", "space_group": "Pmm2", "property": "orbital make-up of the electronic states", "method": {"name": "r²SCAN, with Löwdin's projections of the states", "program": "our DFT code", "known_error": "In our tests on 61 crystals, our DFT code and VASP agreed within 0.05 eV on a centre and 1 point on a share nine times in ten, but another choice of orbitals often changes a share by 10 to 60% of itself, and typically moves a centre by 0.1 eV, or by 0.3 for an early metal's d and 0.7 for a metal's p."}, "notes": ["Our DFT code projects the states on free atoms' orbitals, made orthogonal by Löwdin's method, and our own script averages over energy, so counts and shares are approximate.", "A shell's centre is the mean energy of the middle 80% of its filled states, over all its element's atoms, and its marks are the means around their 10% and 90% points. Its count includes its share of the bonds, so a formally empty shell has one too.", "Energies are from the Fermi level, and states are counted down to −12 eV, or −17 for Ba 5p and P 3p. A shell may have gaps between its marks, so its centre is a mean and needn't be a level. Weight in a distant band can pull a mark far out, and the centre too.", "Densities of states are of both spins, and are converged to about 5%, except beside narrow peaks and in dips. Those at the Fermi level are averaged over about 0.1 eV, so beside a steep edge they take in its tail.", "The rest of the states lies in shells that aren't named, such as most elements' outer s, or in no orbital, as between the atoms. Most metals' empty p shells aren't projected on, so their neighbours' counts and shares take in part of that weight.", "The empty d shell of Ba is projected on for the shares, and not for the counts.", "The d shell of Ba is wide enough to take in part of the neighbours' states, so its weight at the Fermi level can be too high.", "These states are calculated without spin–orbit coupling, which would split Ba 5p."], "structure": {"cell": {"a": 4.249, "b": 4.632, "c": 7.714}, "sites": [["Ba", "1a", 0, 0, 0], ["Ba", "1c", 0.5, 0, 0.4961], ["Pd", "1b", 0, 0.5, 0.3382], ["Pd", "1b", 0, 0.5, 0.6849], ["Pd", "1d", 0.5, 0.5, 0.1229], ["P", "1d", 0.5, 0.5, 0.8185]], "relaxed_in": "r²SCAN", "starting_structure": "a calculated one from the Alexandria database"}, "values": {"filled_shells": {"Ba 5p": {"electrons_per_atom": 6.0, "centre_eV": -13.38, "lower_mark_eV": -13.7, "upper_mark_eV": -12.8}, "Pd 4d": {"electrons_per_atom": 9.5, "centre_eV": -2.65, "lower_mark_eV": -4.0, "upper_mark_eV": -1.3}, "P 3p": {"electrons_per_atom": 4.1, "centre_eV": -2.9, "lower_mark_eV": -4.9, "upper_mark_eV": -0.4}}, "states_at_the_fermi_level_per_eV_per_atom": 0.44, "mean_states_per_eV_per_atom_in_ranges_from_the_fermi_level": {"−1.5 to 0 eV": 0.63, "−0.3 to 0 eV": 0.57, "0 to 0.3 eV": 0.36, "0 to 1.5 eV": 0.38}, "shares_at_the_fermi_level_percent": {"Pd 4d": 39, "P 3p": 29, "Ba 5d": 18, "the rest": 14}, "states_at_the_fermi_level_per_eV_per_atom_of_its_element": {"Ba 5d": 0.24, "Pd 4d": 0.34, "P 3p": 0.78}}, "ground_state": {"method": "r²SCAN", "program": "our DFT code", "energy_above_hull_meV_per_atom": 95, "magnetic_order": "none"}, "notes_on_the_results": {"notes": ["Within 1.5 eV of the Fermi level the density of states, per eV and atom and averaged over about 0.1 eV, is highest (1.46) at the lower end of that range. Within 1.5 eV of the Fermi level it is lowest (0.28) at +0.35 eV."]}, "run_times": {"this_property": ["Our DFT code, r²SCAN single point with density of states, 2 runs (6 atoms, 360 k-points, 2,016-point k-mesh for the density of states): 23 to 65 s each on 16 vCPUs.", "Of these, the runs added for the analysis of the shells (methods run: r²SCAN) used 6.1 vCPU-minutes.", "Of these, the runs added for the analysis of the Fermi level (methods run: r²SCAN) used 17 vCPU-minutes.", "A calculation may also rest on runs that weren't added for it."]}}